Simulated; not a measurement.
{"formula": "Na2GdYO4", "space_group": "I-4m2", "property": "band gap", "method": {"name": "HSE06, without phonons or spin–orbit coupling", "program": "dft", "known_error": "In our tests on crystals other than halides to which it gave 4 to 6 eV, HSE06 missed 14 measured band gaps by 0.4 eV on average, nearly always too narrow, and 28 edges of absorption by as much, either way."}, "notes": ["Whether the gap is direct is judged in the zone of the magnetic cell, which is twice as large as the crystal's primitive cell and folds its bands.", "HSE06 with spin–orbit coupling isn't set up here for magnets.", "The remaining notes are on the crystal's structure and ground state.", "r²SCAN can choose the wrong magnetic order, or give one to a crystal that really has none."], "structure": {"cell": {"a": 4.624, "c": 10.357}, "sites": [["Na", "2a", 0, 0, 0], ["Na", "2c", 0, 0.5, 0.25], ["Gd", "2b", 0, 0, 0.5], ["Y", "2d", 0, 0.5, 0.75], ["O", "4e", 0, 0, 0.2751], ["O", "4f", 0, 0.5, 0.5305]], "relaxed_in": "r²SCAN", "starting_structure": "a calculated one from the Open Quantum Materials Database"}, "values": {"band_gap_eV": 5.67, "gap_type": "direct", "least_direct_gap_eV": 5.67, "band_gap_with_spin_orbit_eV": null}, "ground_state": {"method": "r²SCAN", "program": "dft", "energy_above_hull_meV_per_atom": 2, "band_gap_eV": 4.69, "magnetic_order": "antiferromagnetic"}, "run_times": {"this_property": ["HSE06 single point with band energies (16 atoms, 3×3×3 k-mesh, bands at 6 k-points, spin-polarised): 69 s on 16 vCPUs (Intel Xeon)."]}}